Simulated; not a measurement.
{"film": "amorphous ZrSiO₄", "guest": "Cs", "method": "Plane-wave PAW DFT in our DFT code, at Γ, in fixed periodic cells with one added atom of the guest. Many starts were proposed by a learned potential, and r²SCAN found every structure here, with a cutoff of 330 eV, coarse grids and a held total spin. Energies are single points at those structures, with a free spin and the program's search for lower electronic states, in r²SCAN, r²SCAN+rVV10 and PBEsol at 570 eV, and in HSE06 and DD-PBE0 at 510 eV. (The cutoffs are smooth, and the program's warnings quote their upper ends, 10% higher.) Another method may prefer another site, spin or path than r²SCAN's. DD-PBE0 is PBE0 with 1/ε∞ of exact exchange, here 0.3. A full shell with a wide gap was tested for a magnetic state only in r²SCAN. There is no spin–orbit coupling, and no thermal or zero-point term. A cell's highest filled and lowest empty Kohn–Sham levels are given where they lie at the guest, shifted for its images, which can put them outside the gap.", "cells": "The film is modelled by 6 periodic cells, with no surface, which were chosen from 8 for a low energy, a wide gap and few dangling bonds. First the learned potential PET-MAD-S 1.6 quenched them from the melt at a median rate of about 70 K/ps, with springs to keep hot anions from pairing. r²SCAN, in an earlier build of our DFT code, then aged each by keeping whichever of over 100 local disturbances lowered it, and r²SCAN+rVV10 relaxed it to zero stress. This record uses 2 of them.", "check_against_measurements": "We found no measured energy of solution or charge level to check these against. Ten ions' bonds in silica, two silicate glasses and As₂Se₃ were a mean of 3.7% from those in X-ray absorption, and mostly too long, which missed our mark of 3%. The measured ions have compensating charges nearby, which these lack, and six are in a glass of another composition.", "known_errors": "Cells scatter by a median 0.14 eV, and in 10 trials another seed's first search moved the stablest energy by a mean of 0.15 eV (each about 6% of a typical one), and at worst by 0.65 eV. In cells four times as large, 9 energies at charge +1 moved by a mean of 0.02 eV (about 1%), 16 at +2 by 0.10 eV (2%), and 10 at higher charges by 0.25 eV (5%), and at worst by 0.53 eV. About a tenth of charged sites have a potential that is centred away from the guest, and can be further off. VASP's r²SCAN, at the same structures, differed from 21 energies of solution by a mean of 0.04 eV (1.5%). A search twice as hard found a site over 0.1 eV lower for 16 of 81 charges, and ended that much higher for 3. Real films have rarer and deeper sites, and other defects, than a few small cells do, and their density may differ.", "film_alone": {"atoms_in_a_cell": {"O": 72, "Si": 18, "Zr": 18}, "density_g_per_cm3": 3.84, "r²SCAN_permittivity_at_Γ_as_a_median_of_three_cells": {"static": 10.43, "optical": 3.29}, "gap_at_Γ_eV": {"r²SCAN": 4.34, "r²SCAN+rVV10": 4.32, "PBEsol": 3.81, "HSE06": 5.51, "DD-PBE0": 6.78}}, "definitions": "An energy of solution is that of moving one atom from its own crystal (bcc Cs, relaxed in each semilocal method on a dense mesh), or from the vacuum, to the lowest site found in a cell. Any electrons go to or from the middle of that method's gap. A real contact sets another Fermi level, and each eV higher adds the charge × 1 eV, so a negative energy needn't mean that the metal dissolves. A charge is the whole cell's, and needn't be the guest's oxidation state. Its images are corrected by Kumagai and Oba's scheme. Charges from 0 to +1 were tried. A learned potential relaxed over 100 starts in a cell, in its voids and its bonds, and at each charge r²SCAN relaxed the lowest few and some others. The guest replaces no atom, so a slow reaction with the film could end lower. A charge has values only if r²SCAN leaves no loose electron, hole or spin in the film in at least half of the cells, though the film's own bonds may take up or give a pair of electrons. A level under 0 or over the gap lies in a band. Two of the film's atoms count as bonded up to 0.33 Å over their covalent radii's sum, unless both are Si, Ge, B or P and they share two or more N, O or C neighbours. A bond is listed as broken or made only if their distance also changes by over 0.5 Å, and a metal's contacts with metals, Si or Ge aren't listed.", "stablest_charge_at_mid-gap": {"r²SCAN": "+1", "r²SCAN+rVV10": "+1", "PBEsol": "+1", "HSE06": "+1", "DD-PBE0": "+1"}, "its_mean_energy_of_solution_eV": {"from_its_crystal": {"r²SCAN": -2.88, "r²SCAN+rVV10": -3.26, "PBEsol": -2.73}, "from_the_free_atom": {"r²SCAN": -3.56, "r²SCAN+rVV10": -4.03, "PBEsol": -3.5, "HSE06": -3.36, "DD-PBE0": -3.48}}, "references'_moments_μB": {"the_free_atom": 1.0}, "methods_agree_on": {"the_sign_from_its_crystal": true, "the_sign_from_the_free_atom": true}, "by_charge": {"+1": {"mean_from_its_crystal_eV": {"r²SCAN": -2.88, "r²SCAN+rVV10": -3.26, "PBEsol": -2.73}, "mean_from_the_free_atom_eV": {"r²SCAN": -3.56, "r²SCAN+rVV10": -4.03, "PBEsol": -3.5, "HSE06": -3.36, "DD-PBE0": -3.48}, "r²SCAN_lowest_sites": {"cell 1": {"from_its_crystal_eV": -2.59, "charge_correction_in_that_eV": 0.24, "film's_bonds_changed": {"broken": {"Zr–O": 1}, "made": {"Zr–O": 2}}, "neighbours_Å": "O 2.74, O 2.75, O 2.92, O 3.01, O 3.08, O 3.15, O 3.37, O 3.43, O 3.44, O 3.56", "guest's_Bader_charge_e": 0.88, "cell's_moment_μB": 0, "atoms_within_3.6_Å_of_the_guest_xyz": "O -1.96 1.58 1.06; O 0.90 -1.94 -1.72; O 1.72 1.14 -2.06; O 1.93 -0.47 2.27; O -0.07 1.19 2.84; O -2.92 0.18 -1.16; Si 0.67 -0.22 3.26; O 0.42 -3.32 0.35; O -2.14 -2.59 0.71; O -0.41 -1.40 3.11; Si -1.49 1.88 2.56; Si 1.57 -3.07 -0.78; O 3.52 0.48 -0.14; O -0.09 0.04 -3.57; Si 3.00 1.55 -1.23"}, "cell 2": {"from_its_crystal_eV": -3.18, "charge_correction_in_that_eV": 0.26, "film's_bonds_changed": "none", "neighbours_Å": "O 2.85, O 2.95, O 3.02, O 3.07, O 3.09, O 3.24, O 3.37, O 3.38, O 3.59, O 3.70", "guest's_Bader_charge_e": 0.9, "cell's_moment_μB": 0, "atoms_within_3.6_Å_of_the_guest_xyz": "O -1.43 0.78 -2.34; O -0.61 2.62 1.21; O 1.96 -2.25 0.45; O 1.01 1.87 -2.22; O -2.53 0.49 1.70; O 2.24 2.26 0.59; Si 1.25 -2.48 1.90; O 1.29 -1.18 2.88; O -0.24 -2.96 1.61; Si -0.34 1.77 -3.04; O -0.27 1.18 3.38"}}}}, "charges_with_no_value": {"0": "In r²SCAN an electron lies in the film, away from the guest, in most or all of the cells."}, "run_times": ["the guest's starting places, by geometry alone, 2 runs: 5 to 7 s each on 4 vCPUs (AMD EPYC 9755).", "relaxations with a learned potential, and not DFT, 8 runs (109 atoms): 6 to 25 s each on one shared H100.", "relaxations at each charge, in r²SCAN at the searches' cutoff, in our DFT code, 2 runs (109 atoms): 39 to 53 s each on one H100.", "single points in r²SCAN, then r²SCAN+rVV10, then PBEsol, with the search for lower states, in our DFT code, 4 runs (108 to 109 atoms): 109 to 226 s each on 8 vCPUs (AMD EPYC, AMD EPYC 9755).", "single points in HSE06, then DD-PBE0, with the search for lower states, in our DFT code, 2 runs (108 atoms): 16 to 18 s each on one H200.", "single points in HSE06, then DD-PBE0, with the search for lower states, in our DFT code, 2 runs (109 atoms): 19 to 20 s each on one H100.", "relaxations of the film with the guest taken out, in r²SCAN at the searches' cutoff, in our DFT code, 2 runs (108 atoms): 63 to 82 s each on 4 vCPUs (AMD EPYC 9755).", "the free atom in r²SCAN, in our DFT code (1 atoms): 30 s on 8 vCPUs (AMD EPYC).", "the free atom in r²SCAN+rVV10, in our DFT code (1 atoms): 37 s on 8 vCPUs (AMD EPYC).", "the free atom in PBEsol, in our DFT code (1 atoms): 22 s on 8 vCPUs (AMD EPYC).", "the free atom in HSE06, in our DFT code (1 atoms): 32 s on 8 vCPUs (AMD EPYC).", "the free atom in DD-PBE0, in our DFT code (1 atoms): 47 s on 8 vCPUs (AMD EPYC).", "the guest's own crystal, relaxed in r²SCAN, in our DFT code (1 atoms): 26 s on 8 vCPUs (AMD EPYC).", "the guest's own crystal, relaxed in r²SCAN+rVV10, in our DFT code (1 atoms): 19 s on 8 vCPUs (AMD EPYC).", "the guest's own crystal, relaxed in PBEsol, in our DFT code (1 atoms): 12 s on 8 vCPUs (AMD EPYC)."]}